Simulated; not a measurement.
{"formula": "Ni12Pt3Zn", "space_group": "P4/mmm", "property": "magnetic ground state among collinear orders", "method": {"name": "r²SCAN", "program": "dft", "known_error": "On metals of V to Ni other than oxides and halides in our tests, it told rightly whether a magnet has a net moment or is an antiferromagnet in 82 of 96, made strong magnets' net moments 14% too large on average, and gave moments to 13 of 22 that have no magnetic order. Its competing phases and elements may have used any of our builds. Put on one zero, their energies agreed within 0.13 meV per atom in nine of ten, but about one magnetic run in fifty ended in another state."}, "notes": ["The moments are spins alone, and a site's is that within a sphere whose radius is about 0.4 of its atom's shortest bond.", "A label such as Ni1 counts that element's sites, in the structure's order.", "The values with spin–orbit coupling rest on a further run, with no atom moved and the spins started along c. All the others leave it out.", "Moments that are too large can reverse the polarisation's sign, as they do in iron.", "In our tests r²SCAN made most magnetic metals' net moments too large, a few by over half. A weak moment can be several times too large, and even a large one may not be real."], "caution": "Some of these results are doubtful; see the notes after them.", "values": {"magnetic_order": "ferromagnetic", "kind_of_order_is_decided_in_this_method": true, "net_moment_μB_per_formula_unit": 9.55, "magnetisation_T": 0.6, "site_moments_μB": {"Ni1": 0.92, "Ni2": 0.6, "Ni3": 0.81, "Ni4": 0.9, "Ni5": 0.66, "Pt1": 0.32, "Pt2": 0.36, "Zn": -0.04}, "spin_polarisation_at_fermi_level_percent": -69, "with_spin_orbit": {"sizes_of_spin_moments_μB": {"Ni": {"from": 0.63, "to": 0.93}, "Pt": 0.37}, "net_spin_moment_μB_per_formula_unit": 9.97}, "without_it_on_the_same_k_points": {"sizes_of_spin_moments_μB": {"Ni": {"from": 0.65, "to": 0.95}, "Pt": 0.37}, "net_spin_moment_μB_per_formula_unit": 10.16}, "list_of_orders": [{"order": "parallel spins", "energy_meV_per_magnetic_atom": 0}, {"order": "spins opposed in none of the Ni2–Ni5 pairs at 2.49 Å and all of the Ni3–Ni5 pairs at 2.55 Å", "energy_meV_per_magnetic_atom": 32}, {"order": "spins opposed in half of the Ni2–Ni5 pairs at 2.49 Å, half of the Ni3–Ni5 pairs at 2.55 Å and all of the Ni2–Ni3 pairs at 3.52 Å (0.3 to 0.7 μB on Ni and no moment on Pt)", "energy_meV_per_magnetic_atom": 72}]}, "structure": {"cell": {"a": 3.61, "c": 14.312}, "sites": [["Ni", "1a", 0, 0, 0], ["Ni", "1b", 0, 0, 0.5], ["Ni", "2g", 0, 0, 0.2541], ["Ni", "4i", 0, 0.5, 0.1274], ["Ni", "4i", 0, 0.5, 0.38], ["Pt", "1c", 0.5, 0.5, 0], ["Pt", "2h", 0.5, 0.5, 0.2534], ["Zn", "1d", 0.5, 0.5, 0.5]], "relaxed_in": "r²SCAN", "starting_structure": "a calculated one from the Alexandria database"}, "ground_state": {"method": "r²SCAN", "program": "dft", "energy_above_hull_meV_per_atom": 30}, "notes_on_the_results": {"notes": ["By their coarse meshes of k-points, the list's energies can be several meV off.", "The polarisation is averaged over about 0.1 eV, and is negative since it favours the minority spin.", "This is the lowest state found from 45 collinear starts. The list's distances and energies, per Ni, are from rougher runs with fewer k-points, on the structure relaxed from parallel spins. The list leaves out further states, from +73 up."]}}